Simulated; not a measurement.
{"formula": "K3Na4Si3(BF4)F18", "space_group": "Imm2", "property": "effective masses", "method": {"name": "r²SCAN without spin–orbit coupling or phonons, as the bare bands' conductivity masses, averaged over each edge's carriers at 300 K", "program": "The DFT code and BoltzTraP2 26.3.1", "known_error": "We have no test on bands as narrow as its holes', whose masses depend strongly on the functional, and whose real carriers often hop as small polarons, while in our tests the electrons' masses of 12 semiconductors were 8% off HSE06's."}, "notes": ["A carrier's mass is the harmonic mean over directions.", "The distance to the next band is the least at one k-point, among the states within 0.1 eV of the edge.", "A density-of-states mass gives the effective density of states at 300 K, and can lie under the conductivity mass where a band isn't parabolic.", "Values are capped at 50 mₑ. A heavier mass is only rough, and the interpolation's noise can make it far too light.", "The remaining notes are on the crystal's structure and ground state.", "The gap of a halide in r²SCAN is typically 25 to 35% too narrow, by our tests."], "caution": "Some of these results are doubtful; see the notes after them.", "values": {"electron_mass_mₑ": 0.6, "electron_masses_by_direction_mₑ": {"along a": 0.59, "along c": 0.6, "along b": 0.61}, "electron_density_of_states_mass_mₑ": 0.59, "effective_density_of_conduction_states_at_300_K_per_cm3": 1.1e+19, "conduction_bottom_at": "Γ", "distance_to_the_next_conduction_band_eV": 1.89, "hole_mass_mₑ": "over 50", "hole_masses_by_direction_mₑ": {"along a": "over 50", "along b": "over 50", "along c": "over 50"}, "hole_density_of_states_mass_mₑ": 31, "effective_density_of_valence_states_at_300_K_per_cm3": 4.4e+21, "valence_top_at": "Γ", "distance_to_the_next_valence_band_eV": 0.0}, "structure": {"cell": {"a": 5.515, "b": 17.056, "c": 9.086}, "sites": [["K", "2a", 0, 0, 0], ["K", "4d", 0, 0.3739, 0.161], ["Na", "4d", 0, 0.1423, 0.3403], ["Na", "4d", 0, 0.33, 0.5934], ["Si", "2b", 0, 0.5, 0.7377], ["Si", "4d", 0, 0.2133, 0.9262], ["B", "2a", 0, 0, 0.6304], ["F", "2b", 0, 0.5, 0.5505], ["F", "2b", 0, 0.5, 0.9209], ["F", "4c", 0.2077, 0, 0.7201], ["F", "4d", 0, 0.0678, 0.5442], ["F", "4d", 0, 0.2026, 0.1137], ["F", "4d", 0, 0.2252, 0.743], ["F", "8e", 0.2164, 0.4289, 0.7318], ["F", "8e", 0.2181, 0.2827, 0.9456], ["F", "8e", 0.2181, 0.1436, 0.9137]], "relaxed_in": "r²SCAN", "starting_structure": "a measured one from the Crystallography Open Database"}, "ground_state": {"method": "r²SCAN", "program": "dft", "energy_above_hull_meV_per_atom": 0, "magnetic_order": "none"}, "notes_on_the_results": {"notes": ["Holes, whose edge lies at Γ: 58 mₑ along a, 1300 along b and 2800 along c, with a harmonic mean of 160. Their density-of-states mass, with all bands and valleys, is 31.4 mₑ. At the edge's own wavevector, the next band lies 0.03 eV lower. Among the states within 0.1 eV of the edge, that vertical distance falls to zero.", "A check of the slopes at some points suggests that the interpolation makes the holes about 10% too heavy."]}, "run_times": {"this_property": ["r²SCAN single point with band energies, 5 runs (33 atoms, 24 k-points): from 20 s (bands at 30 k-points) to 2.7 min (bands at 320 k-points) on 16 vCPUs (AMD EPYC), summing to 6.1 min.", "r²SCAN single point with band energies (33 atoms, 24 k-points, bands at 1 k-point): 19 s on 4 vCPUs (AMD EPYC).", "BoltzTraP2, band interpolation and Boltzmann transport (33 atoms, 10 bands, 162 irreducible k-points): 6 s on 4 vCPUs (AMD EPYC).", "Together these used 99 vCPU-minutes."]}}